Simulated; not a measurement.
{"formula": "NiGaBO4", "space_group": "Cmcm", "property": "Bader charges", "method": {"name": "r²SCAN+U (U = 2.4 eV on Ni), with Bader's analysis of the density", "program": "our DFT code", "known_error": "In our tests on over 100 crystals, our DFT code's and VASP's mean charges of an element differed by 0.01 e in the median, and by about 0.3 e at most, in perchlorates, where our DFT code's match a calculation with all the electrons."}, "notes": ["A Bader charge is not an oxidation state: in a salt it's usually smaller, and in an alloy it also counts how the atoms share the space.", "Our own script averages the atoms' charges, and gives any maximum of the density on a bond between two like atoms of a non-metal or metalloid to those atoms.", "The remaining notes are on the crystal's structure and ground state.", "In our tests on oxides of divalent Mn or Ni, the gap in r²SCAN with a U was mostly too narrow, by up to 1.8 eV.", "r²SCAN+U can choose the wrong magnetic order, or give one to a crystal that really has none."], "structure": {"cell": {"a": 5.4, "b": 8.215, "c": 5.637}, "sites": [["Ni", "4a", 0, 0, 0], ["Ga", "4c", 0, 0.3483, 0.25], ["B", "4c", 0, 0.6498, 0.25], ["O", "8f", 0, 0.2486, 0.5403], ["O", "8g", 0.219, 0.529, 0.25]], "relaxed_in": "r²SCAN+U (U = 2.4 eV on Ni)", "starting_structure": "a calculated one from the Alexandria database"}, "values": {"mean_charges_e": {"Ni": 1.37, "Ga": 1.95, "B": 2.42, "O": -1.43}, "mean_basin_volumes_Å3": {"Ni": 8.5, "Ga": 8.2, "B": 1.2, "O": 11.1}}, "ground_state": {"method": "r²SCAN+U", "program": "our DFT code", "energy_above_hull_meV_per_atom": 93, "magnetic_order": "antiferromagnetic"}, "run_times": {"this_property": ["Our DFT code, r²SCAN+U single point with Bader charges (28 atoms, 192 k-points, spin-polarised): 56 s on 16 vCPUs (AMD EPYC)."]}}